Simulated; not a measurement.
{"material": "amorphous SiO₂/largely crystalline HfO₂ with an oxide layer of 75% Ba and 25% Ta", "family": "dipole layers between amorphous silica and largely crystalline hafnia", "design": {"dopant": "Ta", "codopant": "Ba", "share": 75}, "added_cations_1e14_per_cm2": {"Ba": 5.44, "Ta": 1.81}, "method": "Learned potentials made this structure. NEP89 quenched the two films, and PET-MAD relaxed them, and then, with every mass set to 25 u, melted the middle of the stack at 5000 K, held it at 3200 K for 4.5 ps, cooled it to 1400 K in 9 ps and then to 100 K, and relaxed it. r²SCAN at 500 eV (PAW, Γ point, dipole correction) then relaxed it for up to 12 steps, towards 0.12 eV/Å. Atoms tagged 0 stayed where the potentials put them, and those tagged 2 moved as one body. The undoped stacks' and crystalline oxides' values were calculated beforehand in the DFT code, with the same PAW files. A threshold shift is the vacuum step of a blank, which is the same stack with a layer of HfO₂, less this stack's.", "check_against_measurements": "This method missed its check: for six elements, differences between mean shifts were 0.32 V off, where 0.25 was allowed and predicting no change gives 0.44. That supports a large change's direction, and not its size. The other quantities are unchecked. No measured shift was compared for Ba.", "limits": "There is no silicon channel, gate metal or fixed charge, and the layer was put at the interface by hand. The potentials have no explicit long-range electrostatics. PET-MAD's energies favour large dipoles more than r²SCAN's do, so it probably exaggerates differences between layers. The slab's free faces can set its gap. The melt's height is fixed by an assumed volume for each oxide, which the added thickness mostly repeats.", "note": "This is one small glass. Its step scatters from glass to glass by 0.6 to 1.2 V, depending on the layer, so only the mean of many is a prediction. A state's shares are as the DFT code divides it among the atoms, and another division would give other shares.", "zero_of_the_shifts": "The blank only adds HfO₂ to HfO₂, which should shift nothing, yet its vacuum step lies 0.26 ± 0.05 V from that of the stack with no layer, for an unknown cause. So the zero of these shifts is unsure by about that much, and those from the blank were mostly more negative than the measured ones.", "threshold_shift_of_all_cells_V": {"mean": -1.09, "standard_error": 0.079, "cells": 127, "mean_from_the_stack_with_no_layer": -0.825}, "r2SCAN": {"vacuum_step_hafnia_less_silica_eV": 0.338, "slab_gap_eV": 3.05, "highest_filled_state_shares": {"O": 0.94, "Si": 0.0, "Hf": 0.04, "Ba": 0.03, "Ta": 0.0}, "lowest_empty_state_shares": {"O": 0.41, "Si": 0.05, "Hf": 0.06, "Ba": 0.03, "Ta": 0.45}, "threshold_shift_V": -1.93, "largest_force_left_eV_per_angstrom": 0.071, "dopants": {"Ba": {"effective_coordination_number": 5.22, "oxygen_bond_angstrom": 2.669, "share_of_its_oxygens_on_Si": 0.57, "share_of_its_oxygens_on_Hf": 0.46}, "Ta": {"effective_coordination_number": 4.32, "oxygen_bond_angstrom": 1.885, "share_of_its_oxygens_on_Si": 0.22, "share_of_its_oxygens_on_Hf": 0.78}}, "Si_O_Si_bridges": 43, "oxygens_on_one_Si": 10, "O_O_bonds": 0}, "structure_from_the_learned_potentials": {"cell_angstrom": [10.5, 10.5, 30.0], "elements": "O O O Si O Si O Si O O O Si Si O Si O Si O O Si O O O Si Si O O O Si Si O Si O Si O Si O Si O Si O O Si O Si O O O O Si O O O O O O O O O O Si O Si O Si O O O O O Si O O O O O Hf O Hf Hf Hf Hf O O O O Hf O O Hf O O Hf O O Hf O O Hf O O O Hf O O O O Hf O Hf Hf O O O Hf O Hf O Hf O Hf O O Hf O O O O O O O O O O Hf Hf O Hf O Hf O O Hf O Ba O O Ta Ta O O Ba Ba Ba O O O Ba O O Ba O O", "tags": "0001011001011100000101101101110001101010100110110100101011000011010100011111211122112121222222122211211121212212221112121112222121121121221221121111111111111111111", "positions_angstrom": [[5.747, 2.725, 7.766], [1.735, 3.892, 5.797], [0.318, 4.396, 7.943], [6.194, 3.072, 9.28], [6.294, 5.914, 7.626], [4.199, 1.782, 12.763], [1.5, 4.127, 10.395], [0.259, 4.372, 6.316], [9.318, 0.576, 5.535], [8.226, 5.719, 12.492], [5.131, 6.697, 5.53], [9.435, 9.166, 14.331], [0.548, 5.026, 9.444], [0.513, 3.057, 12.569], [8.843, 1.992, 6.195], [10.344, 5.91, 5.913], [7.461, 5.685, 8.728], [9.013, 8.357, 6.175], [1.593, 8.544, 7.899], [5.912, 0.308, 10.729], [6.5, 4.325, 5.575], [5.679, 9.373, 9.927], [9.003, 7.554, 14.356], [5.953, 2.95, 6.176], [1.685, 8.011, 9.412], [6.934, 10.463, 11.957], [3.918, 0.04, 8.762], [9.637, 5.23, 10.309], [7.728, 6.772, 13.711], [4.334, 8.982, 9.088], [9.634, 3.344, 5.706], [9.035, 6.769, 6.377], [1.346, 0.962, 8.568], [1.793, 3.819, 12.006], [3.058, 2.754, 12.047], [6.416, 5.857, 5.996], [0.76, 8.861, 10.453], [2.049, 9.017, 6.417], [5.271, 3.789, 10.318], [10.226, 0.905, 8.598], [7.203, 6.342, 10.17], [4.352, 7.884, 7.868], [3.193, 3.701, 6.525], [1.262, 6.475, 9.345], [8.598, 6.283, 11.018], [0.735, 9.336, 5.559], [3.173, 8.321, 10.033], [5.36, 2.62, 13.415], [9.304, 1.963, 7.764], [6.778, 9.522, 13.293], [8.743, 6.346, 7.95], [9.842, 10.011, 7.872], [6.753, 5.945, 14.608], [4.4, 3.028, 5.612], [9.016, 7.82, 10.99], [3.531, 5.275, 7.006], [4.537, 0.77, 11.475], [2.448, 5.123, 12.774], [7.236, 1.981, 5.86], [2.794, 10.474, 6.524], [9.833, 9.723, 6.272], [7.792, 6.409, 5.422], [10.378, 8.273, 11.704], [10.042, 9.45, 12.775], [3.943, 6.858, 6.632], [9.885, 1.073, 10.153], [7.516, 4.09, 9.045], [6.894, 7.948, 12.886], [2.828, 7.73, 5.819], [3.059, 2.506, 7.647], [2.815, 0.906, 7.877], [6.614, 1.551, 9.917], [2.161, 3.77, 16.97], [0.994, 6.121, 15.339], [3.942, 2.712, 18.951], [2.197, 5.588, 20.662], [0.513, 5.644, 24.148], [7.089, 0.147, 18.719], [9.073, 3.982, 19.063], [0.421, 1.608, 20.503], [2.264, 8.309, 23.043], [7.512, 5.645, 24.148], [5.602, 3.952, 17.166], [3.364, 0.807, 13.8], [7.514, 6.897, 22.564], [4.135, 0.012, 18.865], [9.262, 8.308, 23.046], [5.712, 2.733, 20.855], [7.511, 4.173, 22.76], [5.76, 3.057, 23.05], [0.512, 9.423, 22.76], [9.261, 4.497, 24.575], [7.514, 0.392, 24.154], [7.51, 1.646, 22.572], [5.776, 8.028, 20.959], [0.513, 0.392, 24.154], [5.767, 9.745, 24.575], [2.262, 4.495, 24.578], [2.37, 4.07, 19.281], [2.328, 2.811, 20.946], [7.515, 9.426, 22.757], [5.813, 5.534, 20.658], [5.782, 4.015, 19.131], [7.509, 2.731, 18.953], [5.757, 1.689, 24.526], [9.19, 2.854, 20.93], [2.261, 6.937, 24.516], [0.492, 6.912, 20.368], [5.762, 6.94, 24.518], [4.011, 5.645, 24.146], [1.94, 6.816, 13.775], [4.009, 4.172, 22.758], [9.26, 9.744, 24.578], [9.264, 1.687, 24.526], [2.505, 9.183, 19.156], [9.259, 7.977, 20.898], [5.761, 9.337, 19.382], [2.26, 1.685, 24.529], [7.553, 6.71, 20.334], [5.76, 4.499, 24.572], [4.037, 1.393, 20.454], [4.12, 7.943, 18.888], [9.455, 5.565, 20.268], [2.26, 3.054, 23.053], [0.512, 6.896, 22.563], [4.013, 6.897, 22.563], [2.265, 9.743, 24.573], [2.068, 8.875, 13.432], [9.265, 6.938, 24.52], [7.13, 7.899, 18.737], [0.769, 8.294, 18.834], [0.512, 1.645, 22.571], [2.376, 8.148, 20.883], [4.02, 5.255, 18.909], [9.26, 3.057, 23.052], [4.072, 6.587, 20.471], [4.009, 1.646, 22.571], [5.765, 8.309, 23.044], [9.405, 0.442, 20.061], [4.015, 0.392, 24.153], [4.017, 9.425, 22.76], [5.756, 0.219, 20.879], [7.523, 1.309, 20.374], [0.512, 4.172, 22.761], [8.67, 2.538, 11.711], [3.202, 9.679, 16.252], [0.984, 5.692, 18.456], [0.763, 4.942, 16.792], [3.551, 9.366, 14.526], [7.998, 9.97, 14.258], [10.291, 9.586, 15.549], [9.163, 9.441, 17.881], [5.552, 6.402, 16.764], [4.354, 2.024, 16.419], [2.024, 0.352, 20.189], [0.503, 3.009, 19.05], [3.755, 7.377, 14.546], [5.167, 5.048, 12.448], [5.426, 9.706, 14.134], [9.59, 4.215, 17.02], [1.516, 0.58, 11.678], [7.46, 5.264, 18.812], [0.552, 6.974, 12.32]]}, "structure_after_r2SCAN": {"cell_angstrom": [10.5, 10.5, 30.0], "elements": "O O O Si O Si O Si O O O Si Si O Si O Si O O Si O O O Si Si O O O Si Si O Si O Si O Si O Si O Si O O Si O Si O O O O Si O O O O O O O O O O Si O Si O Si O O O O O Si O O O O O Hf O Hf Hf Hf Hf O O O O Hf O O Hf O O Hf O O Hf O O Hf O O O Hf O O O O Hf O Hf Hf O O O Hf O Hf O Hf O Hf O O Hf O O O O O O O O O O Hf Hf O Hf O Hf O O Hf O Ba O O Ta Ta O O Ba Ba Ba O O O Ba O O Ba O O", "tags": "0001011001011100000101101101110001101010100110110100101011000011010100011111211122112121222222122211211121212212221112121112222121121121221221121111111111111111111", "positions_angstrom": [[5.747, 2.725, 7.766], [1.735, 3.892, 5.797], [0.318, 4.396, 7.943], [6.2, 3.078, 9.281], [6.294, 5.914, 7.626], [4.291, 1.808, 12.721], [1.6, 4.113, 10.311], [0.259, 4.372, 6.316], [9.318, 0.576, 5.535], [8.44, 5.82, 12.449], [5.131, 6.697, 5.53], [9.524, 9.27, 14.236], [0.612, 5.027, 9.422], [0.598, 3.155, 12.515], [8.843, 1.992, 6.195], [10.344, 5.91, 5.913], [7.461, 5.685, 8.728], [9.013, 8.357, 6.175], [1.593, 8.544, 7.899], [5.955, 0.326, 10.704], [6.5, 4.325, 5.575], [5.721, 9.393, 9.894], [9.088, 7.662, 14.352], [5.953, 2.95, 6.176], [1.732, 8.026, 9.408], [6.978, 10.509, 11.93], [3.918, 0.04, 8.762], [9.702, 5.212, 10.265], [7.872, 6.846, 13.637], [4.363, 8.992, 9.085], [9.634, 3.344, 5.706], [9.035, 6.769, 6.377], [1.346, 0.962, 8.568], [1.894, 3.874, 11.931], [3.137, 2.793, 12.058], [6.416, 5.857, 5.996], [0.838, 8.962, 10.393], [2.049, 9.017, 6.417], [5.28, 3.808, 10.308], [10.226, 0.905, 8.598], [7.256, 6.327, 10.181], [4.352, 7.884, 7.868], [3.193, 3.701, 6.525], [1.3, 6.492, 9.344], [8.706, 6.316, 10.946], [0.735, 9.336, 5.559], [3.226, 8.298, 10.033], [5.514, 2.623, 13.299], [9.304, 1.963, 7.764], [6.862, 9.583, 13.277], [8.743, 6.346, 7.95], [9.842, 10.011, 7.872], [6.871, 5.949, 14.425], [4.4, 3.028, 5.612], [9.108, 7.849, 10.785], [3.531, 5.275, 7.006], [4.571, 0.779, 11.433], [2.553, 5.218, 12.602], [7.236, 1.981, 5.86], [2.794, 10.474, 6.524], [9.833, 9.723, 6.272], [7.792, 6.409, 5.422], [10.405, 8.351, 11.583], [10.014, 9.513, 12.636], [3.943, 6.858, 6.632], [9.89, 1.107, 10.15], [7.516, 4.09, 9.045], [7.042, 8.03, 12.823], [2.828, 7.73, 5.819], [3.059, 2.506, 7.647], [2.815, 0.906, 7.877], [6.644, 1.568, 9.892], [2.696, 3.825, 16.645], [1.224, 6.196, 15.164], [4.469, 2.831, 18.7], [2.708, 5.688, 20.386], [1.046, 5.759, 23.861], [7.626, 0.263, 18.468], [9.592, 4.088, 18.827], [0.962, 1.701, 20.224], [2.797, 8.424, 22.756], [8.045, 5.76, 23.861], [6.113, 4.053, 16.92], [3.494, 0.856, 13.801], [8.047, 7.012, 22.278], [4.703, 0.147, 18.544], [9.795, 8.423, 22.759], [6.23, 2.835, 20.58], [8.044, 4.288, 22.474], [6.292, 3.172, 22.763], [1.045, 9.538, 22.474], [9.794, 4.612, 24.288], [8.047, 0.508, 23.867], [8.043, 1.762, 22.286], [6.3, 8.14, 20.679], [1.046, 0.507, 23.868], [6.3, 9.86, 24.289], [2.795, 4.61, 24.291], [2.891, 4.175, 19.02], [2.855, 2.897, 20.661], [8.048, 9.541, 22.47], [6.321, 5.656, 20.369], [6.31, 4.123, 18.894], [8.023, 2.847, 18.704], [6.29, 1.804, 24.24], [9.728, 2.969, 20.642], [2.794, 7.052, 24.229], [1.028, 7.025, 20.096], [6.295, 7.055, 24.231], [4.544, 5.76, 23.859], [2.072, 6.919, 13.605], [4.542, 4.287, 22.471], [9.793, 9.859, 24.292], [9.797, 1.802, 24.24], [3.037, 9.293, 18.714], [9.788, 8.105, 20.584], [6.29, 9.462, 19.12], [2.793, 1.8, 24.242], [8.083, 6.819, 20.073], [6.293, 4.614, 24.285], [4.553, 1.489, 20.18], [4.67, 8.063, 18.585], [9.977, 5.684, 20.016], [2.793, 3.17, 22.766], [1.045, 7.011, 22.276], [4.546, 7.012, 22.276], [2.798, 9.858, 24.287], [2.153, 9.004, 13.396], [9.798, 7.053, 24.233], [7.635, 8.002, 18.464], [1.326, 8.324, 18.515], [1.045, 1.76, 22.284], [2.925, 8.274, 20.547], [4.521, 5.379, 18.639], [9.793, 3.172, 22.765], [4.569, 6.728, 20.199], [4.542, 1.761, 22.284], [6.298, 8.424, 22.757], [9.92, 0.552, 19.843], [4.548, 0.507, 23.867], [4.55, 9.54, 22.473], [6.27, 0.329, 20.618], [8.047, 1.423, 20.122], [1.045, 4.287, 22.474], [8.698, 2.589, 11.776], [3.269, 9.594, 16.305], [1.437, 5.714, 18.173], [1.204, 4.9, 16.55], [3.626, 9.415, 14.536], [8.08, 10.069, 14.225], [10.514, 9.774, 15.304], [9.692, 9.499, 17.756], [5.993, 6.538, 16.691], [4.906, 2.105, 16.268], [2.526, 0.461, 19.765], [1.043, 3.116, 18.773], [3.894, 7.471, 14.358], [5.257, 5.103, 12.466], [5.517, 9.737, 14.134], [10.05, 4.141, 16.763], [1.516, 0.653, 11.786], [7.99, 5.376, 18.549], [0.602, 7.086, 12.233]]}, "run_times": ["melt and quench of 2 cells with the learned potential PET-MAD, 64 runs (163 atoms): 2,052 to 5,131 s each on 4 vCPUs (AMD EPYC, Intel Xeon).", "r²SCAN relaxation, 128 runs (163 atoms): 124 to 1,197 s each on 16 vCPUs (AMD EPYC, Intel Xeon).", "HSE06 single point, 4 runs (163 atoms): 412 to 1,347 s each on 16 vCPUs (AMD EPYC, Intel Xeon)."]}